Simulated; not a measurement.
{"formula": "Ni3FeS4", "space_group": "P-43m", "property": "magnetic ground state among collinear orders", "method": {"name": "r²SCAN", "program": "dft", "known_error": "On metals of V to Ni other than oxides and halides in our tests, it told rightly whether a magnet has a net moment or is an antiferromagnet in 82 of 96, made strong magnets' net moments 14% too large on average, and gave moments to 13 of 22 that have no magnetic order. Its competing phases and elements may have used any of our builds. Put on one zero, their energies agreed within 0.13 meV per atom in nine of ten, but about one magnetic run in fifty ended in another state."}, "notes": ["The moments are spins alone, and a site's is that within a sphere whose radius is about 0.4 of its atom's shortest bond.", "The polarisation is averaged over about 0.1 eV.", "Moments that are too large can reverse the polarisation's sign, as they do in iron.", "In our tests r²SCAN made most magnetic metals' net moments too large, a few by over half. A weak moment can be several times too large, and even a large one may not be real.", "Without a U, r²SCAN can turn an insulating sulfide or selenide with moments into a metal, as r²SCAN did GaV₄S₈ in our tests, though most such metals had no gap in HSE06 either."], "caution": "Some of these results are doubtful; see the notes after them.", "structure": {"cell": {"a": 5.147}, "sites": [["Ni", "3c", 0, 0.5, 0.5], ["Fe", "1b", 0.5, 0.5, 0.5], ["S", "4e", 0.2554, 0.2554, 0.2554]], "relaxed_in": "r²SCAN", "starting_structure": "a calculated one from the Open Quantum Materials Database"}, "values": {"magnetic_order": "ferrimagnetic", "kind_of_order_is_decided_in_this_method": true, "net_moment_μB_per_formula_unit": 0.14, "magnetisation_T": 0.012, "site_moments_μB": {"Ni": -0.59, "Fe": 2.26, "S": -0.07}, "spin_polarisation_at_fermi_level_percent": 69, "list_of_orders": [{"order": "parallel spins on Fe with Ni opposed", "energy_meV_per_magnetic_atom": 0}, {"order": "spins opposed in 1/3 of the Fe–Fe pairs at 5.15 Å (0.5 μB on only 2/3 of the Ni)", "energy_meV_per_magnetic_atom": 17.2}, {"order": "spins opposed in 2/3 of the Fe–Fe pairs at 5.15 Å (0.5 μB on only 1/3 of the Ni)", "energy_meV_per_magnetic_atom": 24}, {"order": "spins opposed in all of the Fe–Fe pairs at 5.15 Å (no moment on Ni)", "energy_meV_per_magnetic_atom": 27}]}, "ground_state": {"method": "r²SCAN", "program": "dft", "energy_above_hull_meV_per_atom": 43}, "notes_on_the_results": {"notes": ["By their coarse meshes of k-points, the list's energies can be several meV off.", "Spins are opposed in all of the Fe–Ni pairs at 2.57 Å and in none of the Ni–Ni pairs at 3.64 Å.", "This is the lowest state found from 22 collinear starts. The list's distances and energies, per Ni or Fe atom, are from rougher runs with fewer k-points, on the structure relaxed from parallel spins. With the two compared states relaxed and with the full k-points, the best other state whose large spins aren't parallel lies 16.1 meV per Ni or Fe atom higher. The list leaves out the state without moments, which lies at +102.", "It isn't a half-metal: the minority spin has a gap of 0.57 eV, but the Fermi level lies 0.20 eV below it."]}}